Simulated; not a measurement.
{"formula": "ZnNiO(AsO4)", "space_group": "Pnma", "property": "electric field gradients and quadrupole couplings", "method": {"name": "r²SCAN+U (U = 2.4 eV on Ni)", "program": "our DFT code", "known_error": "In our tests on 74 crystals, none a known magnet or with a U, 83 quadrupole couplings lay typically 10% from the measured ones, but small ones can be far off, and in four salts with nearly degenerate d orbitals Fe's Mössbauer splittings were mostly 1.6 to 3 times too large."}, "notes": ["The gradients are for atoms at rest. Vzz is the tensor's principal value of largest size. A coupling is the size of eQVzz/h, for the isotope's tabulated quadrupole moment Q (Stone, IAEA, INDC(NDS)-0833, 2021). A site's number counts its element's sites in the structure's order.", "The gradient at Ni is less sure than the known error says. In our repeats of gradients over 0.3 × 10²¹ V/m² that passed our other checks, our DFT code's and VASP's sizes differed by over a quarter at 17 of 48 sites of Ni and 12 of 44 of Ir, against 4% of all others.", "The gradients are those of the magnetic state, whose order, uneven filling of the orbitals or slight distortion can give a site a gradient or an asymmetry that the structure's symmetry forbids. Where it makes a site's atoms differ, the largest is given. An NQR line leaves out the hyperfine field of that order, which would split it.", "The remaining notes are on the crystal's structure and ground state.", "In our tests on oxides, the gap in r²SCAN with a U missed measured ones by 0.5 eV on average, and was about as often too wide as too narrow.", "r²SCAN+U can choose the wrong magnetic order, or give one to a crystal that really has none."], "caution": "The crystal's structure or ground state is in some doubt; see the notes after the results.", "values": {"sites": {"Zn": {"Vzz_1e21_V_per_m2": -10.1, "asymmetry": 0.32, "isotope": "67Zn", "quadrupole_coupling_size_MHz": 29.8, "highest_NQR_line_MHz": 8.77}, "Ni": {"Vzz_1e21_V_per_m2": 2.6, "asymmetry": 0.53, "isotope": "61Ni", "quadrupole_coupling_size_MHz": 10.2, "highest_NQR_line_MHz": 5.33}, "As": {"Vzz_1e21_V_per_m2": -2.67, "asymmetry": 0.11, "Vzz_axis": "towards a neighbouring O", "isotope": "75As", "quadrupole_coupling_size_MHz": 20.0, "highest_NQR_line_MHz": 10.0}, "O1": {"Vzz_1e21_V_per_m2": 13.7, "asymmetry": 0.38, "isotope": "17O", "quadrupole_coupling_size_MHz": 8.49, "highest_NQR_line_MHz": 2.48}, "O2": {"Vzz_1e21_V_per_m2": 13.1, "asymmetry": 0.68, "isotope": "17O", "quadrupole_coupling_size_MHz": 8.09, "highest_NQR_line_MHz": 2.26}, "O3": {"Vzz_1e21_V_per_m2": -9.48, "asymmetry": 0.43, "isotope": "17O", "quadrupole_coupling_size_MHz": 5.87, "highest_NQR_line_MHz": 1.7}, "O4": {"Vzz_1e21_V_per_m2": 12.1, "asymmetry": 0.51, "isotope": "17O", "quadrupole_coupling_size_MHz": 7.5, "highest_NQR_line_MHz": 2.15}}}, "structure": {"cell": {"a": 7.805, "b": 5.953, "c": 8.079}, "sites": [["Zn", "4c", 0.0081, 0.25, 0.3103], ["Ni", "4a", 0, 0, 0], ["As", "4c", 0.3446, 0.25, 0.8202], ["O", "4c", 0.0031, 0.25, 0.5406], ["O", "4c", 0.1476, 0.25, 0.9059], ["O", "4c", 0.3925, 0.25, 0.4047], ["O", "8d", 0.1413, 0.5119, 0.2042]], "relaxed_in": "r²SCAN+U (U = 2.4 eV on Ni)", "starting_structure": "a calculated one from the Alexandria database"}, "ground_state": {"method": "r²SCAN+U", "program": "our DFT code", "energy_above_hull_meV_per_atom": 77, "magnetic_order": "ferromagnetic"}, "notes_on_the_results": {"notes": ["Among the atoms of As, Vzz lies along 2 different directions.", "By Löwdin's projections, As's p orbital along the axis of Vzz holds 0.65 electrons, and the two across it 0.66 each on average. These counts move charge from anions to cations, so they compare only between sites with like neighbours, and to about 0.03 electron. In our tests an imbalance of under 0.2 electron followed the gradient poorly.", "The remaining notes are on the crystal's structure and ground state.", "The gap depends on the magnetic order: on the k-points of the final runs in r²SCAN+U, an order with opposed spins at +2.1 meV per Ni has a gap about 0.5 eV wider than the given order's.", "The electrons with a U may settle in several states, and this is the lowest that a search found in this cell."]}, "run_times": {"this_property": ["Our DFT code, r²SCAN+U single point with electric field gradients (32 atoms, 128 k-points, spin-polarised): 90 s on 16 vCPUs (AMD EPYC).", "Our DFT code, r²SCAN+U single point (32 atoms, 128 k-points, spin-polarised): 1.9 min on 16 vCPUs (AMD EPYC).", "Together these used 54 vCPU-minutes."]}}